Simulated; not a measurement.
{"fragment": "N", "formula": "N", "covered_by": "Al(CH3)*, 5 in the cell, or 5.5 a nm²", "face": "CoAl(110)", "about": "Part of a network of reactions for the thermal atomic layer deposition of CoAl on itself. The slab was cut from the crystal at rev-vdW-DF2's lattice (a = 2.839 Å), and is 6.2 Å thick, with its lowest 50% of atoms held and Al and Co outermost. It's the face that NiAl and RhAl have lowest in rev-vdW-DF2, and its surface energy is 5% above that of CoAl's own lowest, (210), at the middle of the film's range of chemical potentials. In rev-vdW-DF2's tests of this slab with Cl, CO and an adatom, a finer k-mesh than the energies' moved an energy of adsorption by up to 0.02 eV (0.8%), a wider cell (where the site was the same) by 0.006 eV (0.3%), and more held layers by 0.04 eV (1.9%), where the percentages are of those energies' mean size. The clean slab has no moment in rev-vdW-DF2, but r²SCAN+rVV10 has a magnetic state that is 41 meV an atom lower, which isn't used.", "method": "Plane-wave PAW DFT in our DFT code. rev-vdW-DF2 made the structures and vibrations, from starts that learned potentials proposed, and r²SCAN+rVV10, optB88-vdW and RPBE are single points on those structures. optB88-vdW is close kin to rev-vdW-DF2, so their agreement shows little. RPBE has no dispersion, so it binds large fragments too weakly, to the slab and to each other. A star marks what is adsorbed. Energies are electronic, with no zero-point energy unless they say so. PET-MAD ran with D3 dispersion. The slab is Al32Co32, with its lowest 32 atoms held, in a cell of 0.91 nm² by 22.5 Å, with a dipole correction. Its k-mesh is 2×2 shifted for structures and 3×3 shifted for energies, which are extrapolated from a Gaussian smearing of 0.2 eV. Each energy had a search for lower electronic states. rev-vdW-DF2's also tested for a magnet, and the other methods have spin only where it found one. In a bond or a structure the slab's atoms are marked (s) and the layer's (l), and z is from the slab's highest atom under the layer alone. Atoms count as bonded within 1.22 times the sum of their covalent radii plus 0.1 Å, and hollows of different stacking aren't told apart. Wavenumbers are with the slab held still, so by the reduced mass the stretch of a bond to one of its atoms is too low, by up to about half where that atom is much the lighter. The layer is held still too, so the stretch of a heavy atom's bond to one of its light atoms can be several times too low. The layer's copies are spectators, and whatever the equation names is added to them. Every structure has that same count, which stay whole on the slab but are arranged anew, and its energy is taken against the layer alone, as its own search arranged it, which needn't be the lowest way. What is added can squeeze the spectators into the rest of a small cell, which can cost more than on a wide face at this coverage. Only a metal atom that is added, bare or in a complex, may bond to spectators, and not if one of its ligands is their like. Any other bond to one counts as another species, and so as another step. Whether such a layer would form, or last at a process's temperature, isn't tested here.", "the_layer_alone_in_rev-vdW-DF2": {"copies_by_their_bonds": {"Al to 2 Al and 2 Co": 5}, "contacts_of_bonding_length_between_copies": {"Al–Al": 2}}, "known_errors": ["Against 9 binding energies of H, O and small molecules on Ru, Rh and Ir, derived from measurements, the mean absolute error was 0.33 eV (29% of the mean size) in rev-vdW-DF2, 0.49 (43%) in r²SCAN+rVV10, 0.33 (29%) in optB88-vdW and 0.29 (25%) in RPBE. In rev-vdW-DF2, all of them were too strong. RPBE's error is mostly that of NH₃ and two alkanes, which it binds too weakly or not at all. In rev-vdW-DF2, 7 differences between them of over 0.2 eV (0.61 on average) were 25% off, and 100% had the right sign. So rev-vdW-DF2 missed our pass mark (0.2 eV and 25%, with differences under 50% off and 85% right in sign). Trends between faces are barely tested. No measured case had a halogen, a precursor or a large ligand, or was on Mo or a compound.", "That check is of clean faces. Among spectators only two values were checked, water's binding among O on Ru and CO's barrier to burning among O on Rh (with 0.44 of a layer, against the measured 0.5), and the mean absolute error was 0.18 eV (20% of the mean size) in rev-vdW-DF2, 0.33 (37%) in r²SCAN+rVV10, 0.18 (21%) in optB88-vdW and 0.27 (30%) in RPBE. These are too few for a pass.", "A lower arrangement may exist. A fragment that is no step's reactant has seldom had such a start.", "Of 161 random states and tops on covered faces, a search twice as long from another seed found one lower by over 0.1 eV for 29 (18%), by 1.12 eV at most, and only a higher one for 25. It found one for 1 of the 2 that had none.", "In 14 random cases with no spin in the narrower cells, VASP's r²SCAN+rVV10 gave the saddles' heights over their two ends within 0.008 eV of this program's on average (1.0% of their mean size), and 0.04 eV at worst."], "search": "The learned potential PET-MAD relaxed 72 starts, and then 32 changes to the lowest. Some were set aside, as it bonded to a spectator (24 starts); a spectator broke up (14 starts). Another learned potential relaxed the lowest again. DFT relaxed 4 of the proposed structures.", "reaction": "NH3(g) → N* + 1.5 H2(g)", "its_energy_eV": {"covered": {"rev-vdW-DF2": 0.37, "r²SCAN+rVV10": 0.39, "optB88-vdW": 0.33, "RPBE": 0.95, "range": "0.62 eV, 122% of their mean size (0.06 eV without RPBE)", "signs": "agree"}, "clean": {"rev-vdW-DF2": 0.05, "r²SCAN+rVV10": 0.02, "optB88-vdW": 0.01, "RPBE": 0.61}}, "rise_from_the_clean_face_eV": {"rev-vdW-DF2": 0.32, "r²SCAN+rVV10": 0.37, "optB88-vdW": 0.31, "RPBE": 0.34, "range": "0.06 eV, 18% of their mean size (0.06 eV without RPBE)", "signs": "agree"}, "in_rev-vdW-DF2": {"bonded": "N to 2 Al and 2 Co", "bonded_on_the_clean_face": "N to 3 Al and 2 Co", "bonds_to_the_slab_Å": {"N1–Co(s)": [1.76, 1.78], "N1–Al(s)": [1.99, 1.99]}, "bader_charge_e": -1.68, "work_function_eV": {"the_layer_alone": 4.3, "with_it": 4.16}, "wavenumbers_cm-1": "351 469 750", "to_the_nearest_spectators_Å": ["N1–Al(l) 3.40", "N1–Al(l) 4.18", "N1–Al(l) 4.23"], "structure_Å": "N1 0.00 0.00 0.39; Al(s) -1.58 1.09 -0.15; Al(s) 1.56 -1.12 -0.14; Co(s) 0.99 1.34 -0.19; Co(s) -1.03 -1.39 -0.07; Al(l) -1.81 -2.48 1.84; Al(l) -3.37 2.06 1.75; Al(l) 3.40 -2.12 1.75"}, "doubts": ["Some of these results are doubtful; see the notes after them."], "notes_on_the_results": {"doubts": ["The layer alone had the program's warning on its electronic state: unconfirmed nonmagnetic state."]}, "run_times": ["a search for a fragment's layers with the learned potential PET-MAD (119 atoms): 3,109 s on 16 vCPUs (AMD EPYC).", "anneals by molecular dynamics, and relaxations with a learned potential, and not DFT (89 atoms): 102 s on one shared H100.", "relaxations with a learned potential, and not DFT, 2 runs (89 to 90 atoms): 1 s each on one shared H100.", "rev-vdW-DF2 relaxation of a slab in our DFT code, 9 runs (89 to 90 atoms): 77 to 205 s each on 16 vCPUs (AMD EPYC, Intel Xeon).", "rev-vdW-DF2 single point on a slab in our DFT code, with a search for lower electronic states, 4 runs (89 to 90 atoms): 23 to 1,294 s each on 16 vCPUs (AMD EPYC, Intel Xeon).", "a search for a fragment's poses with the learned potential PET-MAD (65 atoms): 56 s on 16 vCPUs (AMD EPYC).", "a search for a fragment's poses among spectators with the learned potential PET-MAD (90 atoms): 453 s on 16 vCPUs (Intel Xeon).", "r²SCAN+rVV10 single point on a slab in our DFT code, with a search for lower electronic states, 2 runs (89 to 90 atoms): 76 to 336 s each on 16 vCPUs (AMD EPYC, Intel Xeon).", "optB88-vdW single point on a slab in our DFT code, with a search for lower electronic states, 2 runs (89 to 90 atoms): 37 to 162 s each on 16 vCPUs (AMD EPYC, Intel Xeon).", "RPBE single point on a slab in our DFT code, with a search for lower electronic states, 2 runs (89 to 90 atoms): 27 to 38 s each on 16 vCPUs (AMD EPYC, Intel Xeon).", "rev-vdW-DF2 force constants of an adsorbate by finite differences in our DFT code (90 atoms): 79 s on 16 vCPUs (AMD EPYC)."]}